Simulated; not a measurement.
{"material": "amorphous Be₀.₉Er₀.₁O₁.₀₅ on Ge", "family": "amorphous insulators on silicon, germanium and other cubic channels", "design": {"channel": "Ge", "host": "Be", "guest": "Er", "share": 0.1, "nitrogen": 0}, "what": "one cell of amorphous Be₀.₉Er₀.₁O₁.₀₅", "formula": "Be59Er6O68", "method": "Quenched from the melt with the learned potential PET-MAD, which also gave the vibrations, and relaxed with its cell in r²SCAN (our DFT code). The gap with vibrations is from one snapshot, so its difference from the gap at rest is noisy. A gap is at Γ. It passes over one filled level for every 20 anions, and up to as many empty ones that are spread over fewer than ten atoms. The optical permittivity is from r²SCAN in VASP.", "check_against_measurements": {"summary": "This method failed its check, against internal photoemission from one group on 12 channels and photoemission from seven groups on silicon. Between channels, a change in the insulator's conduction edge over the channel's valence edge was 0.68 eV off (root mean square), where 0.5 was allowed and predicting no change gives 0.70. A change of insulator was 0.69 eV off for electrons, against 0.64, and 0.87 for holes, against 0.92. Without silica, both were about twice as far off as predicting no change. Against internal photoemission, the conduction edges of insulators other than silica lay 0.5 eV too low on silicon, on average, and 0.5 eV too high on germanium. Barriers for holes were 0.7 eV too high on average, and Al₂O₃'s and HfO₂'s on silicon 0.9 to 2.3 eV too high. Nine of the alloy channels weren't compared, SiGe among them. The channel's gap, which the barrier for electrons subtracts, is unchecked, as are the density, the permittivity and the bonds.", "properties": {}}, "known_limit": "Where our DFT code holds a lanthanide's 4f shell in the core, it uses pslibrary's PAW files with an added f projector. That projector was set by agreement with VASP, so a repeat in VASP isn't wholly independent.", "caveats": ["The learned potential treated Er as Y. DFT has Er with its 4f shell in the core, so the edges leave out any 4f levels.", "By our own rule, a cell is partly crystallised if its cations' strongest Bragg peak is over half a perfect crystal's. Glassy ones have 0.15 to 0.4 of it, and some lie between.", "The hybrid's gaps of these glasses can miss those of real films by about 2 eV either way. Silica's is 9.9 eV against a measured 8.9 (Afanas'ev and Stesmans, 2000)."], "quench_ps": 15.0, "partly_crystallised": false, "density_g_cm3": 3.603, "optical_permittivity_zz": 2.868, "gap_ev": {"r2scan": 5.262, "hse06": 6.393, "dielectric_dependent_pbe0": 8.108, "dielectric_dependent_pbe0_with_vibrations": 7.641}, "cations": {"Be": {"anions_around": 3.61, "median_bond_angstrom": 1.604}, "Er": {"anions_around": 7.5, "median_bond_angstrom": 2.329}}, "largest_force_left_ev_angstrom": 0.034, "structure_from_learned_potential": {"lattice_angstrom": [[10.779, 0.0, 0.0], [0.0, 10.779, 0.0], [0.0, 0.0, 10.779]], "sites_fractional": [["Be", 0.3818, 0.7648, 0.4241], ["O", 0.9075, 0.0565, 0.4483], ["Be", 0.1967, 0.1615, 0.8393], ["O", 0.7215, 0.6993, 0.6837], ["O", 0.0873, 0.1075, 0.9457], ["O", 0.0098, 0.4807, 0.4584], ["Be", 0.9419, 0.2071, 0.7465], ["O", 0.3171, 0.1896, 0.9377], ["O", 0.7084, 0.5243, 0.0569], ["Be", 0.3072, 0.4536, 0.7016], ["Be", 0.5433, 0.6263, 0.5242], ["O", 0.8569, 0.2211, 0.8657], ["Be", 0.5925, 0.3786, 0.1498], ["Be", 0.9541, 0.6134, 0.5118], ["Be", 0.1047, 0.8122, 0.981], ["Be", 0.3187, 0.3155, 0.5705], ["Be", 0.968, 0.019, 0.3146], ["Be", 0.7714, 0.329, 0.8179], ["O", 0.8914, 0.7243, 0.4487], ["Be", 0.1629, 0.3457, 0.2004], ["O", 0.9738, 0.8101, 0.0467], ["Be", 0.8712, 0.8436, 0.9564], ["Be", 0.266, 0.5656, 0.9013], ["Be", 0.7161, 0.5637, 0.6398], ["Be", 0.8214, 0.5091, 0.9713], ["O", 0.7846, 0.1188, 0.0703], ["O", 0.6993, 0.6996, 0.2021], ["Be", 0.7799, 0.9877, 0.3901], ["Be", 0.2073, 0.6097, 0.2796], ["O", 0.9601, 0.4949, 0.0205], ["O", 0.0314, 0.3844, 0.2266], ["Be", 0.94, 0.43, 0.3363], ["O", 0.2373, 0.5478, 0.4014], ["O", 0.5342, 0.6919, 0.0174], ["O", 0.0835, 0.6317, 0.2042], ["O", 0.4859, 0.4664, 0.1214], ["O", 0.5731, 0.2582, 0.068], ["Be", 0.612, 0.7805, 0.7162], ["O", 0.4771, 0.1697, 0.3302], ["Be", 0.5001, 0.5565, 0.7707], ["Be", 0.3468, 0.4904, 0.1234], ["Be", 0.2028, 0.1227, 0.0337], ["Er", 0.3923, 0.2067, 0.1578], ["Er", 0.8659, 0.9376, 0.6258], ["O", 0.6457, 0.6587, 0.4334], ["Er", 0.9602, 0.2436, 0.0607], ["Be", 0.5996, 0.7187, 0.3086], ["Be", 0.9087, 0.4686, 0.7323], ["Be", 0.8093, 0.7172, 0.7986], ["O", 0.0941, 0.6563, 0.5814], ["O", 0.1691, 0.2616, 0.0865], ["O", 0.4871, 0.0828, 0.7224], ["O", 0.6654, 0.3023, 0.7342], ["O", 0.7201, 0.1188, 0.3229], ["O", 0.5341, 0.476, 0.8795], ["O", 0.2084, 0.8262, 0.0972], ["Be", 0.1451, 0.5251, 0.5109], ["Be", 0.037, 0.6604, 0.7138], ["O", 0.4099, 0.356, 0.6869], ["O", 0.2, 0.4151, 0.6106], ["O", 0.1568, 0.3049, 0.825], ["O", 0.574, 0.5231, 0.6253], ["Be", 0.6318, 0.1194, 0.0552], ["O", 0.6305, 0.0879, 0.9104], ["Be", 0.182, 0.7892, 0.5722], ["O", 0.9619, 0.3326, 0.6707], ["Be", 0.585, 0.0957, 0.2799], ["Be", 0.8125, 0.074, 0.203], ["Be", 0.1154, 0.032, 0.6463], ["O", 0.0957, 0.9225, 0.5576], ["Be", 0.0479, 0.5571, 0.9252], ["Be", 0.2313, 0.3231, 0.9541], ["O", 0.4248, 0.6952, 0.5438], ["O", 0.7243, 0.8908, 0.4801], ["Be", 0.6814, 0.6843, 0.0515], ["O", 0.6068, 0.2944, 0.5045], ["O", 0.2833, 0.4524, 0.9868], ["O", 0.0017, 0.0814, 0.7163], ["O", 0.3484, 0.1766, 0.5404], ["O", 0.2947, 0.3784, 0.2413], ["O", 0.6355, 0.913, 0.7421], ["O", 0.3029, 0.6207, 0.1711], ["O", 0.8476, 0.5177, 0.6039], ["Be", 0.6974, 0.334, 0.388], ["O", 0.8444, 0.9405, 0.2593], ["Be", 0.6774, 0.2295, 0.6149], ["Be", 0.9136, 0.3964, 0.5374], ["Be", 0.8642, 0.1796, 0.376], ["Be", 0.5152, 0.3951, 0.5778], ["O", 0.1197, 0.8949, 0.8644], ["O", 0.2659, 0.0428, 0.1405], ["O", 0.2372, 0.0573, 0.7284], ["O", 0.5003, 0.7099, 0.7712], ["O", 0.8465, 0.3233, 0.4209], ["Be", 0.4592, 0.2362, 0.4518], ["Be", 0.5497, 0.535, 0.0093], ["O", 0.2703, 0.8079, 0.6899], ["Be", 0.1741, 0.9385, 0.1792], ["O", 0.6683, 0.4058, 0.2686], ["O", 0.0892, 0.9406, 0.2954], ["Be", 0.3625, 0.0985, 0.657], ["O", 0.1559, 0.6495, 0.956], ["O", 0.8728, 0.5361, 0.2523], ["O", 0.5487, 0.0348, 0.1527], ["Be", 0.1885, 0.6794, 0.1038], ["Be", 0.9928, 0.5166, 0.1668], ["O", 0.4724, 0.785, 0.3103], ["O", 0.8722, 0.9706, 0.885], ["Be", 0.2298, 0.9077, 0.7796], ["O", 0.7285, 0.1001, 0.6223], ["O", 0.4056, 0.3818, 0.4636], ["Be", 0.1459, 0.9041, 0.4204], ["O", 0.4569, 0.8998, 0.9233], ["Er", 0.5087, 0.2692, 0.8568], ["Er", 0.4235, 0.8634, 0.1248], ["Be", 0.0988, 0.3846, 0.7198], ["Be", 0.7347, 0.5303, 0.211], ["Be", 0.7518, 0.7521, 0.4684], ["Be", 0.6158, 0.0332, 0.6708], ["O", 0.9404, 0.1506, 0.2444], ["Be", 0.5446, 0.9874, 0.8445], ["Er", 0.9098, 0.7506, 0.2375], ["Be", 0.0175, 0.0032, 0.866], ["O", 0.938, 0.7513, 0.7522], ["O", 0.0404, 0.5257, 0.7813], ["Be", 0.4993, 0.7675, 0.9025], ["Be", 0.3227, 0.4417, 0.3674], ["O", 0.8103, 0.4651, 0.837], ["O", 0.3278, 0.5743, 0.7682], ["O", 0.2464, 0.8083, 0.4334], ["Be", 0.3723, 0.7091, 0.6832], ["O", 0.7694, 0.7375, 0.9374], ["Be", 0.7836, 0.0856, 0.9206]]}, "structure_after_r2scan": {"lattice_angstrom": [[10.779, -0.254, 0.173], [-0.254, 10.449, 0.209], [0.173, 0.209, 10.747]], "sites_fractional": [["Be", 0.3884, 0.7669, 0.4195], ["O", 0.9173, 0.0605, 0.4456], ["Be", 0.2057, 0.1691, 0.843], ["O", 0.7238, 0.697, 0.6771], ["O", 0.0861, 0.1159, 0.9434], ["O", 0.0093, 0.4914, 0.4554], ["Be", 0.8961, 0.1819, 0.7182], ["O", 0.316, 0.2009, 0.9466], ["O", 0.6976, 0.5114, 0.0632], ["Be", 0.2856, 0.4202, 0.7237], ["Be", 0.5411, 0.6244, 0.5227], ["O", 0.852, 0.2177, 0.8645], ["Be", 0.6047, 0.3823, 0.1408], ["Be", 0.9543, 0.6205, 0.5158], ["Be", 0.101, 0.8209, 0.9831], ["Be", 0.3145, 0.3165, 0.5645], ["Be", 0.9623, 0.0134, 0.3101], ["Be", 0.7687, 0.3285, 0.8221], ["O", 0.8935, 0.7462, 0.4672], ["Be", 0.1509, 0.3473, 0.2009], ["O", 0.9701, 0.8118, 0.0551], ["Be", 0.8735, 0.8344, 0.9587], ["Be", 0.2628, 0.5717, 0.8976], ["Be", 0.712, 0.5482, 0.6491], ["Be", 0.8129, 0.5322, 0.9671], ["O", 0.7788, 0.1135, 0.0745], ["O", 0.7031, 0.6977, 0.1992], ["Be", 0.7759, 1.0, 0.4041], ["Be", 0.2091, 0.6161, 0.2751], ["O", 0.9507, 0.4966, 0.0202], ["O", 0.0217, 0.3865, 0.2285], ["Be", 0.9371, 0.4342, 0.3392], ["O", 0.2453, 0.5578, 0.3973], ["O", 0.5378, 0.6934, 0.0141], ["O", 0.0855, 0.635, 0.2041], ["O", 0.4785, 0.4541, 0.1278], ["O", 0.5756, 0.2572, 0.0625], ["Be", 0.6129, 0.7722, 0.7169], ["O", 0.4691, 0.1656, 0.3266], ["Be", 0.4843, 0.5458, 0.7677], ["Be", 0.3442, 0.4961, 0.1264], ["Be", 0.1944, 0.1362, 0.0406], ["Er", 0.3922, 0.2228, 0.1602], ["Er", 0.9166, 0.9233, 0.6149], ["O", 0.6501, 0.6742, 0.437], ["Er", 0.9522, 0.2477, 0.0488], ["Be", 0.6083, 0.7254, 0.3074], ["Be", 0.9075, 0.4676, 0.7298], ["Be", 0.8145, 0.7058, 0.7911], ["O", 0.1019, 0.6641, 0.5761], ["O", 0.1536, 0.2765, 0.08], ["O", 0.5069, 0.1012, 0.71], ["O", 0.6656, 0.3077, 0.736], ["O", 0.7063, 0.1204, 0.3311], ["O", 0.5267, 0.4709, 0.88], ["O", 0.2073, 0.8368, 0.0903], ["Be", 0.1486, 0.5284, 0.507], ["Be", 0.0485, 0.6617, 0.7105], ["O", 0.4015, 0.3401, 0.6885], ["O", 0.1954, 0.408, 0.601], ["O", 0.18, 0.324, 0.8162], ["O", 0.5696, 0.5171, 0.6237], ["Be", 0.6269, 0.1141, 0.055], ["O", 0.6286, 0.083, 0.9118], ["Be", 0.1981, 0.7986, 0.5687], ["O", 0.9536, 0.3291, 0.6681], ["Be", 0.5725, 0.0867, 0.2794], ["Be", 0.8021, 0.0749, 0.2102], ["Be", 0.1372, 0.0504, 0.647], ["O", 0.1156, 0.939, 0.554], ["Be", 0.0437, 0.5578, 0.9213], ["Be", 0.2344, 0.3348, 0.9581], ["O", 0.4254, 0.6962, 0.5425], ["O", 0.7249, 0.9099, 0.5195], ["Be", 0.6787, 0.6759, 0.0561], ["O", 0.5959, 0.2692, 0.513], ["O", 0.286, 0.4662, 0.9936], ["O", 0.0116, 0.0833, 0.7113], ["O", 0.3356, 0.1721, 0.5344], ["O", 0.2811, 0.3791, 0.2461], ["O", 0.6358, 0.9068, 0.7469], ["O", 0.3076, 0.636, 0.1632], ["O", 0.8457, 0.5186, 0.6018], ["Be", 0.6937, 0.2906, 0.3839], ["O", 0.8285, 0.9375, 0.2764], ["Be", 0.6486, 0.2023, 0.6418], ["Be", 0.9091, 0.396, 0.5376], ["Be", 0.9005, 0.1907, 0.3746], ["Be", 0.5129, 0.3838, 0.5774], ["O", 0.1158, 0.8988, 0.8603], ["O", 0.2515, 0.062, 0.1524], ["O", 0.2509, 0.0669, 0.7382], ["O", 0.4957, 0.7027, 0.7707], ["O", 0.8508, 0.3186, 0.4211], ["Be", 0.4551, 0.23, 0.4493], ["Be", 0.5398, 0.5291, 0.0074], ["O", 0.2743, 0.8102, 0.692], ["Be", 0.1697, 0.9418, 0.179], ["O", 0.6687, 0.3883, 0.2709], ["O", 0.0776, 0.9274, 0.2952], ["Be", 0.3763, 0.1125, 0.6576], ["O", 0.1533, 0.6541, 0.9515], ["O", 0.8698, 0.5424, 0.2573], ["O", 0.5418, 0.0243, 0.1543], ["Be", 0.1876, 0.6842, 0.0975], ["Be", 0.988, 0.5202, 0.1645], ["O", 0.4807, 0.7841, 0.3043], ["O", 0.8707, 0.9653, 0.8874], ["Be", 0.2384, 0.9109, 0.7855], ["O", 0.7698, 0.1111, 0.6487], ["O", 0.4109, 0.3859, 0.4587], ["Be", 0.1558, 0.9145, 0.4137], ["O", 0.4435, 0.8993, 0.9126], ["Er", 0.5092, 0.2622, 0.86], ["Er", 0.4206, 0.8516, 0.1193], ["Be", 0.0905, 0.3775, 0.7113], ["Be", 0.7331, 0.5224, 0.2197], ["Be", 0.7496, 0.7567, 0.5027], ["Be", 0.6838, 0.9896, 0.636], ["O", 0.94, 0.1491, 0.2372], ["Be", 0.5471, 0.9936, 0.8269], ["Er", 0.9108, 0.7537, 0.2479], ["Be", 0.0173, 0.0105, 0.8616], ["O", 0.9445, 0.7485, 0.7433], ["O", 0.0405, 0.5233, 0.7784], ["Be", 0.4955, 0.7688, 0.897], ["Be", 0.3234, 0.4452, 0.3668], ["O", 0.8055, 0.4734, 0.8351], ["O", 0.3211, 0.5607, 0.7632], ["O", 0.2602, 0.8254, 0.4268], ["Be", 0.3698, 0.7042, 0.6816], ["O", 0.785, 0.7068, 0.9368], ["Be", 0.7798, 0.0801, 0.9216]]}, "run_times": ["r²SCAN and HSE06 on the channel's crystal in our DFT code (8 atoms): 44 s on 16 vCPUs (Intel Xeon).", "melt, quench and vibrations of the glass with PET-MAD, 6 runs (133 atoms): 4,150 to 4,262 s each on 4 vCPUs (AMD EPYC).", "r²SCAN relaxation of the glass in our DFT code, 6 runs (133 atoms): 213 to 544 s each on 16 vCPUs (AMD EPYC, Intel Xeon).", "levels of the glass in our DFT code, once with HSE06 and twice with dielectric-dependent PBE0, 6 runs (133 atoms): 151 to 273 s each on 16 vCPUs (AMD EPYC, Intel Xeon).", "melt and quench of the insulator on the channel with PET-MAD, 10 runs (278 atoms): 735 to 3,117 s each on 16 vCPUs (AMD EPYC, Intel Xeon).", "r²SCAN relaxation of the stack in our DFT code, 10 runs (278 atoms): 236 to 1,411 s each on 16 vCPUs (AMD EPYC, Intel Xeon)."]}